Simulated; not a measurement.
{"formula": "LaIn2", "space_group": "Fd-3m", "property": "optical response and colour of a metal", "method": {"name": "r²SCAN", "program": "dft", "known_error": "In our tests on 21 metals, its reflectance near 633 nm missed the measured one by 4 percentage points in the median, but by 19 to 28 in copper, TiN and AuAl₂, and in an earlier test by 38 in VN."}, "notes": ["The spectrum is that of independent particles, without local fields or spin–orbit coupling. The free electrons' damping isn't calculated, but taken as 0.1 eV. The transitions between bands are smeared by 0.1 eV, and their lifetimes, which would smooth peaks and dips, are left out.", "A reflectance is a flat surface's at normal incidence, and the colour is that of its mirror reflection in daylight. They and ε are means over polarisations. The film is free-standing and has that mean ε, and the sunlight is AM1.5G. The sphere is far smaller than the wavelength, and a value for a range is a mean over photon energy. The dip is the lowest clear local minimum from 390 to 750 nm, and its place is only rough.", "r²SCAN misplaces the f levels of La, so the transitions from or to them are unreliable.", "The lowest plasmon is taken as the first energy at which ε₁ rises through zero with an ε₂ under 2, or under 5 if that zero is sharp. The strongest peak of energy loss can lie far higher. Over 8 eV ε₁ often grazes zero, so the plasmon can be many eV wide, and another zero could have counted. Its energy hasn't been tested against measurement."], "caution": "The crystal's structure or ground state is in some doubt; see the notes after the results.", "structure": {"origin_choice": 2, "cell": {"a": 8.684}, "sites": [["La", "8a", 0.125, 0.125, 0.125], ["In", "16d", 0.5, 0.5, 0.5]], "relaxed_in": "r²SCAN", "starting_structure": "a calculated one from the Alexandria database"}, "values": {"unscreened_plasma_energy_of_free_electrons_eV": 3.1, "lowest_plasmon_eV": 11.61, "interband_onset_eV": null, "reflectance_percent": {"450 nm": 54, "550 nm": 58, "633 nm": 61, "650 nm": 60}, "permittivity_at_633_nm": {"ε1": -2.6, "ε2": 29}, "dip_in_reflectance": {"wavelength_nm": 480, "reflectance_percent": 50}, "interband_ε2": {"0.5 eV": 39, "0.75 eV": 58, "1 eV": 61, "1.25 eV": 44, "1.5 eV": 24, "2 eV": 28, "3 eV": 22, "5 eV": 6.0}, "plasmonic_quality_−ε1/ε2_at_633_nm": 0.09, "colour_CIELAB": {"L*": 80, "a*": 4, "b*": 3, "C*": 5}, "sunlight_absorbed_by_an_opaque_piece_percent": 39, "daylight_through_a_10_nm_film_percent": 21, "absorption_of_a_small_sphere_in_water_um2_per_um3": {"400 to 700 nm": 12, "700 to 1350 nm": 4.2}, "mean_interband_ε2_from_800_to_2500_nm": 47}, "ground_state": {"method": "r²SCAN", "program": "dft", "energy_above_hull_meV_per_atom": 42, "magnetic_order": "none"}, "notes_on_the_results": {"notes": ["The mean ε₁ first rises through zero at 0.36 eV, but with an ε₂ of 46 that is too damped to count as a plasmon. The lowest zero that is sharp, or has little loss, is the plasmon at 11.61 eV.", "Up to 8 eV, the mean ε₂ of the transitions between bands has local peaks of 61 at 1.0 eV and 24 at 2.9 eV. It is already over 1 at 0.3 eV, the lowest energy that is looked at, so no onset is given. A clear window, in which it stays under 1 just above the plasmon, is looked for only where the plasmon lies under 5 eV.", "Between 0.5 and 5 eV, a small sphere of it in water absorbs with its most prominent peak at 2.52 eV, where its cross-section for each volume is 15 μm² per μm³ and ε is 0.23 + 17i. By 5 eV that cross-section has risen further, to 70. The sphere's plasmon needs ε₁ near −3.5 and a small ε₂.", "The remaining notes are on the crystal's structure and ground state.", "The crystal lies 42 meV per atom above another structure of this formula, one from the Materials Project in space group Imma."]}, "run_times": {"this_property": ["r²SCAN single point with independent-particle optics (6 atoms, 7×7×7 k-mesh, 108 bands, k·p interpolation between the k-points): 28 s on 4 vCPUs (Intel Xeon)."]}}